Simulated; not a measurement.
{"formula": "Pd4BiAs3", "space_group": "Imm2", "property": "orbital make-up of the electronic states", "method": {"name": "r²SCAN, with Löwdin's projections of the states", "program": "our DFT code", "known_error": "In our tests on 61 crystals, our DFT code and VASP agreed within 0.05 eV on a centre and 1 point on a share nine times in ten, but another choice of orbitals often changes a share by 10 to 60% of itself, and typically moves a centre by 0.1 eV, or by 0.3 for an early metal's d and 0.7 for a metal's p."}, "notes": ["Our DFT code projects the states on free atoms' orbitals, made orthogonal by Löwdin's method, and our own script averages over energy, so counts and shares are approximate.", "A shell's centre is the mean energy of the middle 80% of its filled states, over all its element's atoms, and its marks are the means around their 10% and 90% points. Its count includes its share of the bonds, so a formally empty shell has one too.", "Energies are from the Fermi level, and states are counted down to −12 eV, or −17 for Bi 6s, Bi 6p, As 4s and As 4p. A shell may have gaps between its marks, so its centre is a mean and needn't be a level. Weight in a distant band can pull a mark far out, and the centre too.", "Densities of states are of both spins, and are converged to about 5%, except beside narrow peaks and in dips. Those at the Fermi level are averaged over about 0.1 eV, so beside a steep edge they take in its tail.", "The rest of the states lies in shells that aren't named, such as most elements' outer s, or in no orbital, as between the atoms. Most metals' empty p shells aren't projected on, so their neighbours' counts and shares take in part of that weight.", "These states are calculated without spin–orbit coupling, which would split Bi 6p."], "values": {"filled_shells": {"Pd 4d": {"electrons_per_atom": 9.2, "centre_eV": -3.66, "lower_mark_eV": -5.5, "upper_mark_eV": -1.9}, "Bi 6s": {"electrons_per_atom": 1.9, "centre_eV": -10.96, "lower_mark_eV": -12.7, "upper_mark_eV": -4.2}, "Bi 6p": {"electrons_per_atom": 2.9, "centre_eV": -3.48, "lower_mark_eV": -6.7, "upper_mark_eV": -0.8}, "As 4s": {"electrons_per_atom": 1.7, "centre_eV": -11.45, "lower_mark_eV": -12.9, "upper_mark_eV": -4.0}, "As 4p": {"electrons_per_atom": 3.4, "centre_eV": -4.15, "lower_mark_eV": -6.3, "upper_mark_eV": -0.8}}, "states_at_the_fermi_level_per_eV_per_atom": 0.42, "mean_states_per_eV_per_atom_in_ranges_from_the_fermi_level": {"−1.5 to 0 eV": 0.44, "−0.3 to 0 eV": 0.37, "0 to 0.3 eV": 0.43, "0 to 1.5 eV": 0.49}, "shares_at_the_fermi_level_percent": {"As 4p": 43, "Pd 4d": 34, "Bi 6p": 10, "As 4s": 7, "Bi 6s": 1, "the rest": 6}, "states_at_the_fermi_level_per_eV_per_atom_of_its_element": {"Pd 4d": 0.29, "Bi 6s": 0.029, "Bi 6p": 0.32, "As 4s": 0.075, "As 4p": 0.48}}, "structure": {"cell": {"a": 3.881, "b": 12.026, "c": 6.332}, "sites": [["Pd", "4d", 0, 0.1241, 0], ["Pd", "4d", 0, 0.3481, 0.1222], ["Bi", "2a", 0, 0, 0.419], ["As", "2b", 0, 0.5, 0.3807], ["As", "4d", 0, 0.2874, 0.7352]], "relaxed_in": "r²SCAN", "starting_structure": "a calculated one, made by putting other elements into a structure from the Materials Project or the Crystallography Open Database and relaxing it with the learned potential PET-OMat"}, "ground_state": {"method": "r²SCAN", "program": "our DFT code", "energy_above_hull_meV_per_atom": 36, "magnetic_order": "none"}, "notes_on_the_results": {"notes": ["Within 1.5 eV of the Fermi level the density of states, per eV and atom and averaged over about 0.1 eV, is highest (0.61) at +1.05 eV. Within 1.5 eV of the Fermi level it is lowest (0.36) at −0.25 eV."]}, "run_times": {"this_property": ["Our DFT code, r²SCAN single point with density of states (8 atoms, 10×10×10 k-mesh, 18×18×18 k-mesh for the density of states): 90 s on 16 vCPUs (AMD EPYC)."]}}